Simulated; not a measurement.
{"film": "amorphous In–Ga–Zn oxide (In:Ga:Zn = 10:1:1)", "defect": "one H in an oxygen vacancy", "method": "Plane-wave PAW DFT in VASP 6.6.1, with the potentials In_d, Ga_d_GW, Zn, O and H, at 450 eV, in a periodic amorphous cell of about 72 metal atoms, made self-consistent at the one k-point (¼, ¼, ¼). Each run begins with a rough one in PBEsol, which in a charged cell gives a BRMIX warning, as it starts from neutral atoms. Every run is a single point at a structure that r²SCAN relaxed in our DFT code, in a cell that a learned potential had quenched. A defect's structure is a minimum from a search about one site. It needn't be the lowest there, nor its charge the stable one. The cell has one defect for about 100 O, and a uniform background cancels any charge. Its O are matched to the perfect film's by the least movement, which also names any vacant site, and a distance from the defect is from the nearest of that site and its H. r²SCAN and LAK are meta-GGAs, and HSE06 is a screened hybrid. A quadrupole coupling, as NMR sees it, is C_Q = eQV_zz/h, where V_zz is the largest principal value in size of the electric field gradient at the nucleus, with the atoms at rest and no spin. η is that tensor's asymmetry, from 0 to 1, and near 1 the sign of C_Q means little. Q is 2.85783 for ²H, −25.58 for ¹⁷O, 772 for ¹¹⁵In, 107 for ⁷¹Ga and 122 for ⁶⁷Zn, in mb (Pyykkö, Mol. Phys. 116, 1328, 2018), the last good to 8%. The cores are frozen, so their polarisation is left out. The atoms described are any H, any hydroxyl's O, the nearest metal to any H on metal and, where electrons are trapped, the nearby metal or pair of metals whose spheres gain most s electrons in r²SCAN. Beside an H, those must also match the metals that hold the electrons in our DFT code. If that leaves no O or no metal, the most changed one is added, which is that within 4 Å whose 1s level the defect moves most, up or down. In, Ga and Zn count as bonded to O within 2.65, 2.35 and 2.5 Å, and to H within 2.45, 2.2 and 2.25, and H to O within 1.3.", "film's_making": "The film is modelled by 7 cubic, periodic and stoichiometric cells of 177 atoms, with no surface and no hydrogen of their own. A learned potential cooled each from a melt, at 30 K/ps from 1,900 to 700 K, at no pressure. Most compositions were cooled more slowly, but those like this one then tend to crystallise. 1 more of this film's cells was dropped for beginning to crystallise. r²SCAN relaxed the cells to zero pressure, though a cube keeps a shear stress of about 1 GPa, and aged them: it put a vacancy (neutral, and +2) or a proton at each O, or a hydride beside each metal atom, relaxed, undid that and relaxed again, and kept any form that was over 0.04 eV lower with no O–O or metal–metal bond. A wider search can still find lower ones. A sputtered or ALD film isn't made so, and its structure may differ.", "known_errors": "Against PySCF's r²SCAN with all electrons in 11 small molecules, the gradients at In, Ga and Zn were on average 10 to 12% too small with the usual potentials, and 2 to 4% with semicore ones, which free the next s and p shells. With either they were about 4% too small at O, and 3% too large at H. In four cells of amorphous InGaZnO₄, semicore potentials raised In's by 10%, Ga's by 9% and Zn's by 4%. No value here is corrected for that. In five defects' cells with the usual potentials, a cutoff of 600 eV or four k-points moved an element's in r²SCAN by under 1% on average. No larger cell was tried, and no second code has repeated a film.", "lab_check": "Against seven measured couplings of Zn, Ga and O in crystalline oxides and hydroxides, r²SCAN's median miss was 20%, which misses our bar of 15%, LAK's 20% and HSE06's 18%. r²SCAN's were 20 to 26% too small at three Ga, 43% at the one Zn, and up to 17% too large at three O. With semicore potentials, which we tried afterwards, its median miss was 18%. We found none at In or H, or in a film.", "series": "Quadrupole couplings: single H atoms in oxygen vacancies in amorphous In–Ga–Zn oxide (In:Ga:Zn = 10:1:1)", "cell": {"name": "cell 7, site 153", "atoms_with_no_defect": "In60 Ga6 Zn6 O105", "side_Å": 13.43, "film's_density_g/cm³": 6.57}, "charge": "+1", "hydrogen_is": "H on metal", "metals_about_the_vacant_site_in_the_perfect_film": "InGaZn", "atoms_within_4_Å_of_the_defect_or_described_below,_by_their_numbers_in_this_cell,_xyz_in_Å": "the vacant site: -0.08 0.10 -0.06; H 176: 0.00 0.00 0.00; Ga 64: -0.96 -1.48 0.30; Zn 69: -0.86 1.39 1.21; In 59: 1.72 1.22 -0.64; O 100: -2.24 -0.21 1.11; O 174: 0.15 -2.38 -0.91; O 159: 0.95 2.38 1.07; O 170: -0.14 0.69 2.99; O 114: 2.94 0.32 0.95; O 145: 2.23 0.15 -2.26; O 95: -0.63 -2.59 1.78; O 139: 0.78 2.81 -1.64; In 4: 1.16 -1.62 -2.61; O 115: -1.91 2.88 0.45; O 106: -2.40 -2.58 -0.44; O 86: -2.58 1.77 -2.04; In 40: 1.91 1.52 2.76; O 111: 2.07 -2.03 2.36; In 55: 3.33 -1.71 0.55; O 148: -0.09 -0.40 -3.83; In 43: 0.33 -1.31 3.57; In 47: -1.15 3.28 -1.91; O 129: 2.80 -2.43 -1.35", "about_this_form": ["This form is a minimum in r²SCAN, but not in HSE06. Relaxing it in HSE06 in our DFT code led to another structure, with a move of 0.7 Å and a formation energy about 0.1 eV lower. All values here, HSE06's included, are at r²SCAN's structure."], "nuclei": [{"nucleus": "²H of atom 176", "is": "an H on metal", "neighbours_(and_how_many_O_each_metal_has)": "Ga at 1.79 Å (4 O), Zn at 2.03 Å (4 O), In at 2.20 Å (5 O); nearest O at 2.51 and 2.55 Å", "C_Q_MHz": {"r²SCAN": 0.04, "LAK": 0.042, "HSE06": 0.042}, "η": {"r²SCAN": 0.56, "LAK": 0.56, "HSE06": 0.55}}, {"nucleus": "¹⁷O of atom 100", "is": "the most changed O within 4 Å", "neighbours_(and_how_many_O_each_metal_has)": "Ga at 1.98 Å (4 O), In at 2.10 Å (5 O), Zn at 2.11 Å (4 O)", "from_the_defect_Å": 2.47, "in_the_perfect_film": "In at 2.07 Å (5 O), Ga at 2.13 Å (5 O), In at 2.28 Å (6 O)", "moved_from_there_Å": 0.42, "in_the_perfect_film_in_r²SCAN": {"C_Q_MHz": -4.15, "η": 0.6}, "C_Q_MHz": {"r²SCAN": -3.99, "LAK": -3.83, "HSE06": -4.2}, "η": {"r²SCAN": 0.71, "LAK": 0.68, "HSE06": 0.68}}, {"nucleus": "⁷¹Ga of atom 64", "is": "the nearest metal to an H on metal", "neighbours": "O at 1.87, 1.88, 1.96 and 1.98 Å; H at 1.79 Å; nearest metal Zn at 3.01 Å", "from_the_defect_Å": 1.79, "in_the_perfect_film": "O at 1.83, 1.89, 1.90, 1.99 and 2.13 Å; nearest metal In at 3.07 Å", "moved_from_there_Å": 0.1, "in_the_perfect_film_in_r²SCAN": {"C_Q_MHz": 16.0, "η": 0.97}, "C_Q_MHz": {"r²SCAN": -14.3, "LAK": -14.4, "HSE06": -15.1}, "η": {"r²SCAN": 0.73, "LAK": 0.73, "HSE06": 0.71}}], "other_atoms_within_4_Å": {"columns": "the atom (and its neighbours), its distance from the defect in Å, C_Q in MHz in the perfect film in r²SCAN, the same here in r²SCAN, LAK and HSE06, and η here in r²SCAN", "rows": ["Zn 69 (4 O and 1 H, was 4 O) 1.97 -18.5 29.2 29.6 29.0 0.18", "In 59 (5 O and 1 H, was 6 O) 2.20 -101 210 211 222 0.81", "O 174 (In2Ga) 2.55 4.08 4.71 4.35 5.01 0.47", "O 159 (In3Zn) 2.75 -3.18 1.98 1.87 2.08 0.92", "O 170 (In3Zn) 3.07 -1.44 1.48 -1.43 -1.54 0.98", "O 114 (In4) 3.11 -1.84 -1.56 -1.41 -1.71 0.34", "O 145 (In3) 3.18 4.06 4.39 -4.08 4.66 0.98", "O 95 (In3Ga) 3.21 3.13 2.98 2.85 3.11 0.62", "O 139 (In3) 3.26 -2.08 2.37 2.14 2.58 0.81", "In 4 (6 O) 3.28 228 195 192 206 0.48", "O 115 (In3Zn) 3.37 2.10 2.24 2.15 2.29 0.31", "O 106 (In2Ga) 3.55 2.92 3.75 3.47 3.93 0.93", "O 86 (In3) 3.60 4.64 4.40 4.00 4.70 0.91", "In 40 (6 O) 3.68 260 271 268 285 0.38", "O 111 (In4) 3.74 2.58 2.57 2.35 2.80 0.67", "In 55 (5 O) 3.78 -207 -188 -186 -201 0.12", "O 148 (In3) 3.80 4.54 4.38 3.88 4.77 0.29", "In 43 (6 O) 3.82 247 288 283 302 0.11", "In 47 (6 O) 3.83 -339 -323 -319 -339 0.83", "O 129 (In4) 3.95 -3.69 -3.58 -3.51 -3.67 0.72"]}, "run_times": ["r²SCAN ground state, with core levels and field gradients, in VASP, 2 runs (177 atoms): 959 to 1,143 s each on 16 vCPUs (AMD EPYC, Intel Xeon).", "LAK ground state, with core levels and field gradients, in VASP (177 atoms): 1,058 s on 16 vCPUs (AMD EPYC).", "HSE06 ground state, with core levels and field gradients, in VASP (177 atoms): 4,099 s on 16 vCPUs (AMD EPYC)."]}